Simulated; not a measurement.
{"formula": "CaLaBr4", "space_group": "C2/c", "property": "Bader charges", "method": {"name": "r²SCAN+rVV10, with Bader's analysis of the density", "program": "our DFT code", "known_error": "In our tests on over 100 crystals, our DFT code's and VASP's mean charges of an element differed by 0.01 e in the median, and by about 0.3 e at most, in perchlorates, where our DFT code's match a calculation with all the electrons."}, "notes": ["A Bader charge is not an oxidation state: in a salt it's usually smaller, and in an alloy it also counts how the atoms share the space.", "Our own script averages the atoms' charges, and gives any maximum of the density on a bond between two like atoms of a non-metal or metalloid to those atoms.", "Electrons between the atoms, as in an electride, count as an atom's unless the density has a maximum there."], "caution": "The crystal's structure or ground state is in some doubt; see the notes after the results.", "structure": {"cell": {"a": 9.447, "b": 13.463, "c": 7.033, "beta": 126.67}, "sites": [["Ca", "4e", 0, 0.1353, 0.25], ["La", "4e", 0, 0.5048, 0.25], ["Br", "8f", 0.1314, 0.3189, 0.5889], ["Br", "8f", 0.1846, 0.0627, 0.7453]], "relaxed_in": "r²SCAN+rVV10", "starting_structure": "a calculated one from the Alexandria database"}, "values": {"mean_charges_e": {"Ca": 1.59, "La": 1.47, "Br": -0.77}, "mean_basin_volumes_Å3": {"Ca": 14.3, "La": 22.7, "Br": 35.2}}, "ground_state": {"method": "r²SCAN+rVV10", "program": "our DFT code", "energy_above_hull_meV_per_atom": 23, "magnetic_order": "none"}, "notes_on_the_results": {"notes": ["The remaining notes are on the crystal's structure and ground state.", "The ground state's bands, in r²SCAN+rVV10, touch or overlap only slightly, and that functional can close a real gap."]}, "run_times": {"this_property": ["Our DFT code, r²SCAN+rVV10 single point with Bader charges (12 atoms, 252 k-points): 25 s on 16 vCPUs (Intel Xeon)."]}}